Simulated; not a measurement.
{"formula": "Cs2Y2NpSe6", "space_group": "C2/m", "property": "effective masses", "method": {"name": "r²SCAN+rVV10 without spin–orbit coupling or phonons, as the bare bands' conductivity masses, averaged over each edge's carriers at 300 K", "program": "The DFT code and BoltzTraP2 26.3.1"}, "notes": ["A carrier's mass is the harmonic mean over directions.", "The distance to the next band is the least at one k-point, among the states within 0.1 eV of the edge.", "The masses are averaged over magnetic domains.", "The moments are held in their order, which a real crystal may have lost at 300 K. Another order, even of nearly the same energy, can halve or double a heavy mass.", "Values are capped at 50 mₑ. A heavier mass is only rough, and the interpolation's noise can make it far too light.", "In reality an actinide's 5f bands are much changed by spin–orbit coupling and by correlation, which are left out, so the figures for any edge that is made of them are only a rough guide.", "The remaining notes are on the crystal's structure and ground state.", "A partly filled 5f shell has several states in r²SCAN, and a calculation can end in one that is up to 0.1 eV per atom above the lowest, with another gap and another ranking of the magnetic orders.", "The ground state's moments on neptunium are the spins alone, without the orbital moments that spin–orbit coupling brings. The real moments on neptunium, and their order, may be quite different, or they may vanish.", "r²SCAN puts the filled 5f levels of neptunium too high and the empty ones too low, so the real gap may be much wider than r²SCAN's.", "With spin–orbit coupling a gap in r²SCAN+rVV10 is usually too narrow, so it needn't be nearer the real one than the gap without.", "r²SCAN+rVV10 can choose the wrong magnetic order, or give one to a crystal that really has none."], "caution": "Some of these results are doubtful; see the notes after them.", "values": {"electron_mass_mₑ": 6.3, "electron_masses_by_direction_mₑ": {"along a": 3.7, "along b": 5.0, "normal to the ab plane": "over 50"}, "electron_density_of_states_mass_mₑ": 7.5, "effective_density_of_conduction_states_at_300_K_per_cm3": 5.1e+20, "distance_to_the_next_conduction_band_of_its_spin_eV": 0.0, "hole_mass_mₑ": 5.6, "hole_masses_by_direction_mₑ": {"along b": 2.7, "along a": 6.8, "normal to the ab plane": "over 50"}, "hole_density_of_states_mass_mₑ": 7.9, "effective_density_of_valence_states_at_300_K_per_cm3": 5.6e+20, "distance_to_the_next_valence_band_of_its_spin_eV": 0.01}, "structure": {"cell": {"a": 7.192, "b": 12.459, "c": 8.826, "beta": 106.1}, "sites": [["Cs", "4g", 0, 0.1686, 0], ["Y", "4h", 0, 0.3332, 0.5], ["Np", "2c", 0, 0, 0.5], ["Se", "4i", 0.2671, 0, 0.3163], ["Se", "8j", 0.2274, 0.1643, 0.684]], "relaxed_in": "r²SCAN+rVV10", "starting_structure": "a calculated one from the Alexandria database"}, "ground_state": {"method": "r²SCAN+rVV10", "program": "dft", "energy_above_hull_meV_per_atom": 0, "magnetic_order": "antiferromagnetic"}, "notes_on_the_results": {"notes": ["Electrons: 3.68 mₑ along a, 5.00 along b and 220 normal to the ab plane, with a harmonic mean of 6.30. Their density-of-states mass, with all bands and valleys, is 7.47 mₑ. At the edge's own wavevector, the next band of its spin lies 0.05 eV higher. Among the states within 0.1 eV of the edge, that vertical distance falls to zero.", "Holes: 2.66 mₑ along b, 6.77 along a and 140 normal to the ab plane, with a harmonic mean of 5.65. Their density-of-states mass, with all bands and valleys, is 7.91 mₑ. At the edge's own wavevector, the next band of its spin lies 0.06 eV lower. Among the states within 0.1 eV of the edge, that vertical distance falls to about 0.01 eV.", "HSE06 puts a band edge in another valley, so the masses may differ from these.", "The gap of these bands, 1.48 eV, is well under HSE06's, 2.48, so their edges may be other states than the real ones, or have other shapes.", "The magnetic cell is twice as large as the crystal's primitive cell. That folds the bands, so the next band can be the same one, brought from another wavevector.", "The remaining notes are on the crystal's structure and ground state.", "The spins lie 7.2 Å or more apart and hardly couple, so they would be paramagnetic at all but the lowest temperatures.", "The ground state's band edges weren't searched for again with spin–orbit coupling, so its gap with that may be too wide."], "on_the_method": {"known_error": "We have no test on magnets or on bands as narrow as its electrons' and holes', whose masses depend strongly on the functional, and whose real carriers often hop as small polarons."}}, "run_times": {"this_property": ["r²SCAN+rVV10 single point with band energies, 5 runs (22 atoms, 48 k-points, spin-polarised): from 91 s (bands at 1 k-point) to 13 min (bands at 320 k-points) on 16 vCPUs, summing to 32 min.", "BoltzTraP2, band interpolation and Boltzmann transport (22 atoms, 22 bands, 288 irreducible k-points): 6 s on 4 vCPUs (AMD EPYC).", "Together these used 8.5 vCPU-hours."]}}